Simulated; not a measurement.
{"formula": "CuGaS2", "space_group": "I-42d", "property": "the optical frequencies, with the atoms that move in each", "method": {"name": "lattice dynamics at Γ, starting from the crystal as relaxed in vdW-DF2", "program": "VASP 6.6.1", "run_in": "vdW-DF2", "as_run": ["VASP calculated the vibrations at Γ from displacements in vdW-DF2, for the relaxed crystal."], "in_general": "The harmonic frequencies at the zone centre of the primitive cell are calculated in the ground state's own method and magnetic order, for a metal or an insulator. They leave out the longitudinal shift, anharmonicity and the rest of the zone, so they can't show that a crystal is stable. Against 15 or more crystals' measurements, r²SCAN's and HSE06's highest frequency was typically 2 or 3% off, more if soft. Our DFT code gives the force constants, or VASP the forces on displaced atoms, from which our own scripts take them. The scripts impose the crystal's symmetry and the acoustic sum rule, and find the modes."}, "notes": ["VASP calculated the vibrations at Γ from displacements in vdW-DF2, for the relaxed crystal."], "structure": {"cell": {"a": 5.536, "c": 10.921}, "sites": [["Cu", "4a", 0, 0, 0], ["Ga", "4b", 0, 0, 0.5], ["S", "8d", 0.252, 0.25, 0.125]], "relaxed_in": "vdW-DF2", "starting_structure": "a measured one from the Crystallography Open Database"}, "values": {"lowest_optical_vibration_at_Γ_in_cm⁻¹": 70, "highest_vibration_at_Γ_without_the_longitudinal_shift_in_cm⁻¹": 306}, "notes_on_the_results": {"notes": ["Optical vibrations at Γ in cm⁻¹, each with the element that has the largest share of its kinetic energy: 70 (×2, 82% Cu), 80 (56% Cu), 87 (83% Cu), 104 (×2, 46% Ga), 144 (×2, 52% Ga), 180 (70% Ga), 210 (74% S), 223 (×2, 81% S), 254 (100% S), 258 (100% S), 277 (×2, 65% S), 291 (100% S), 296 (×2, 84% S), 301 (82% S), 306 (85% S). In a polar crystal these are the transverse frequencies.", "Each element's frequency in cm⁻¹, if one of its atoms moved in every primitive cell, all in step, with the other atoms held, as a root mean square over sites and directions: Cu 102, Ga 175 and S 249. The root mean square of all the frequencies at Γ, with the three acoustic ones as zero, is 203 cm⁻¹."]}, "run_times": {"this_calculation": ["VASP, vdW-DF2 forces in one displaced cell for Γ phonons, 7 runs (8 atoms, 245 k-points): 2.7 to 4.4 min each on 16 vCPUs, summing to 25 min."]}}